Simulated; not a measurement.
{"formula": "Y5BiSb4", "space_group": "Immm", "property": "electric field gradients and quadrupole couplings", "method": {"name": "r²SCAN+rVV10", "program": "dft", "known_error": "In our tests on 74 crystals, 83 quadrupole couplings of various elements lay typically 10% from the measured ones, and within 25% four times in five, though small ones can be far off."}, "notes": ["The gradients are for atoms at rest. Vzz is the tensor's principal value of largest size. A coupling is the size of eQVzz/h, for the isotope's tabulated quadrupole moment Q (Stone, IAEA, INDC(NDS)-0833, 2021, and for Bi arXiv:2503.19488). A site's number counts its element's sites in the structure's order. The gradients are calculated with harder PAW data than usual, which can change the gradients at elements other than Bi by about a tenth.", "Spin–orbit coupling is left out, which can move the gradients at and beside Bi and Sb. In our tests it moved some heavy elements' by next to nothing, and Bi's in Bi₂Se₃ by over half."], "caution": "Some of these results are doubtful; see the notes after them.", "values": {"sites": {"Y1": {"Vzz_1e21_V_per_m2": 0.05, "asymmetry": 0.91}, "Y2": {"Vzz_1e21_V_per_m2": 0.17, "asymmetry": 0.07}, "Y3": {"Vzz_1e21_V_per_m2": -0.3, "asymmetry": 0.02}, "Bi": {"Vzz_1e21_V_per_m2": -3.01, "asymmetry": 0.08, "Vzz_axis": "along b (towards a neighbouring Y)", "isotope": "209Bi", "quadrupole_coupling_size_MHz": 30.7, "highest_NQR_line_MHz": 5.11}, "Sb1": {"Vzz_1e21_V_per_m2": null}, "Sb2": {"Vzz_1e21_V_per_m2": null}}}, "structure": {"cell": {"a": 4.387, "b": 6.202, "c": 21.942}, "sites": [["Y", "2a", 0, 0, 0], ["Y", "4i", 0, 0, 0.1996], ["Y", "4i", 0, 0, 0.3978], ["Bi", "2d", 0.5, 0, 0.5], ["Sb", "4j", 0.5, 0, 0.1], ["Sb", "4j", 0.5, 0, 0.2991]], "relaxed_in": "r²SCAN+rVV10", "starting_structure": "a calculated one from the Alexandria database"}, "ground_state": {"method": "r²SCAN+rVV10", "program": "dft", "energy_above_hull_meV_per_atom": 1, "magnetic_order": "none"}, "notes_on_the_results": {"notes": ["In 10²¹ V/m², Vzz comes out as +0.02 (asymmetry 0.42) at Sb1 and +0.37 (asymmetry 0.45) at Sb2. That isn't given as a value, since it changes much with the k-points.", "At Bi, a coarser mesh of k-points changes the gradient by 23%.", "By Löwdin's projections, Bi's p orbital along the axis of Vzz holds 1.32 electrons, and the two across it 1.32 each on average. These counts move charge from anions to cations, so they compare only between sites with like neighbours, and to about 0.03 electron. In our tests an imbalance of under 0.2 electron followed the gradient poorly.", "At Y1, Y2 and Y3, a coarser mesh of k-points may change the gradient by up to a quarter, or by 0.04 × 10²¹ V/m² where it is small.", "Where the asymmetry is near 1, Vzz's sign and axis say little."]}, "run_times": {"this_property": ["r²SCAN+rVV10 single point with electric field gradients, 2 runs (10 atoms, 800 eV cutoff): 43 s (640 k-points) and 70 s (1,620 k-points) on 16 vCPUs (AMD EPYC).", "r²SCAN+rVV10 single point (10 atoms, 336 k-points): 15 s on 16 vCPUs (AMD EPYC).", "Together these used 34 vCPU-minutes."]}}